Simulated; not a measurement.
{"formula": "PbNpZrO6", "space_group": "P-31c", "property": "effective masses", "method": {"name": "r²SCAN without spin–orbit coupling or phonons, as the bare bands' conductivity masses, averaged over each edge's carriers at 300 K", "program": "The DFT code and BoltzTraP2 26.3.1", "known_error": "We have no test on magnets or on bands as narrow as its electrons', whose masses depend strongly on the functional, and whose real carriers often hop as small polarons."}, "notes": ["A carrier's mass is the harmonic mean over directions.", "The distance to the next band is the least at one k-point, among the states within 0.1 eV of the edge.", "A density-of-states mass is that of one band with both spins which would hold as many carriers.", "The moments are held in their order, which a real crystal may have lost at 300 K. Another order, even of nearly the same energy, can halve or double a heavy mass.", "In reality an actinide's 5f bands are much changed by spin–orbit coupling and by correlation, which are left out, so the figures for any edge that is made of them are only a rough guide.", "The remaining notes are on the crystal's structure and ground state.", "A partly filled 5f shell has several states in r²SCAN, and a calculation can end in one that is up to 0.1 eV per atom above the lowest, with another gap and another ranking of the magnetic orders.", "The ground state's moments on neptunium are the spins alone, without the orbital moments that spin–orbit coupling brings. The real moments on neptunium, and their order, may be quite different, or they may vanish.", "r²SCAN puts the filled 5f levels of neptunium too high and the empty ones too low, so the real gap may be much wider than r²SCAN's, as it was by 1.5 to 2 eV in our tests of three dioxides.", "With spin–orbit coupling a gap in r²SCAN is usually too narrow, so it needn't be nearer the real one than the gap without.", "r²SCAN can choose the wrong magnetic order, or give one to a crystal that really has none."], "caution": "The crystal's structure or ground state is in some doubt; see the notes after the results.", "structure": {"cell": {"a": 5.651, "c": 10.291}, "sites": [["Pb", "2b", 0, 0, 0], ["Np", "2c", "1/3", "2/3", 0.25], ["Zr", "2d", "2/3", "1/3", 0.25], ["O", "12i", 0.0053, 0.3744, 0.1449]], "relaxed_in": "r²SCAN", "starting_structure": "a calculated one from the Alexandria database"}, "values": {"electron_mass_mₑ": 15, "electron_masses_by_direction_mₑ": {"in the ab plane": 13, "along c": 18}, "electron_density_of_states_mass_mₑ": 12, "effective_density_of_conduction_states_at_300_K_per_cm3": 1e+21, "conduction_bottom_at": "Γ", "distance_to_the_next_conduction_band_of_its_spin_eV": 0.0, "distance_to_the_conduction_bottom_of_the_other_spin_eV": 0.12, "hole_mass_mₑ": 3.0, "hole_masses_by_direction_mₑ": {"in the ab plane": 5.3, "along c": 1.6}, "hole_density_of_states_mass_mₑ": 1.7, "effective_density_of_valence_states_at_300_K_per_cm3": 5.8e+19, "valence_top_at": "Γ", "distance_to_the_next_valence_band_of_its_spin_eV": 0.11, "distance_to_the_valence_top_of_the_other_spin_eV": 0.22}, "ground_state": {"method": "r²SCAN", "program": "dft", "energy_above_hull_meV_per_atom": 88, "magnetic_order": "ferromagnetic", "kind_of_order_is_decided_in_this_method": false}, "notes_on_the_results": {"notes": ["The remaining notes are on the crystal's structure and ground state.", "The magnetic order is undecided, since the lowest states are too close to rank with confidence.", "The gap depends on the order: in r²SCAN and on the same k-points, another state, with opposed spins and no net moment, has a gap that is 0.09 eV wider."]}, "run_times": {"this_property": ["r²SCAN single point with band energies, 5 runs (18 atoms, 192 k-points, spin-polarised): from 31 s (bands at 35 k-points) to 1.8 min (bands at 320 k-points) on 16 vCPUs (Intel Xeon), summing to 5.6 min.", "BoltzTraP2, band interpolation and Boltzmann transport (18 atoms, 19 bands, 241 irreducible k-points): 11 s on 4 vCPUs (AMD EPYC).", "Together these used 91 vCPU-minutes."]}}